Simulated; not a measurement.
{"formula": "Ra2CuHgO4", "space_group": "P4/mmm", "property": "band gap", "method": {"name": "HSE06, without phonons or spin–orbit coupling, but for the values that name the coupling", "program": "dft", "known_error": "In our tests on nine magnetic oxides of copper, HSE06's gap was always wider than the measured one, by 1.4 eV on average."}, "notes": ["Whether the gap is direct is judged in the zone of the magnetic cell, which is twice as large as the crystal's primitive cell and folds its bands.", "That is with the moments along c, and is only an estimate, since a magnet's band edges may be other states in the two methods.", "The remaining notes are on the crystal's structure and ground state.", "One compound that might be among its lowest competing phases, Ra₈Cu₄Hg₄O₁₇ (structure by analogy, space group C2/m, with 33 atoms in its primitive cell), went uncalculated, so the energy above the hull may be too low.", "Nearly all the compounds of Ra from which the hull is built are copies of like elements' compounds, so a missing competing phase is likelier than usual.", "r²SCAN can choose the wrong magnetic order, or give one to a crystal that really has none."], "structure": {"cell": {"a": 3.948, "c": 9.866}, "sites": [["Ra", "2g", 0, 0, 0.2001], ["Cu", "1c", 0.5, 0.5, 0], ["Hg", "1d", 0.5, 0.5, 0.5], ["O", "2f", 0, 0.5, 0], ["O", "2h", 0.5, 0.5, 0.2999]], "relaxed_in": "r²SCAN", "starting_structure": "a guess, made by putting other elements into another crystal's structure, with its cell estimated from like compounds, by learned potentials and a fit to DFT's volumes"}, "values": {"band_gap_eV": 1.86, "gap_type": "indirect", "least_direct_gap_eV": 2.69, "band_gap_with_spin_orbit_eV": 1.85, "sizes_of_the_largest_moments_within_atomic_spheres_μB": {"Cu": 0.65}}, "ground_state": {"method": "r²SCAN", "program": "dft", "energy_above_hull_meV_per_atom": 0, "band_gap_eV": 0.29, "band_gap_with_spin_orbit_eV": 0.28, "magnetic_order": "antiferromagnetic"}, "notes_on_the_results": {"notes": ["The gap with spin–orbit coupling is HSE06's, less the 0.01 eV that the coupling takes from the gap in r²SCAN on this structure."]}, "run_times": {"this_property": ["HSE06 single point with band energies, 5 runs (16 atoms, 25 k-points, spin-polarised): from 54 s (bands at 16 k-points) to 62 s (bands at 17 k-points) on 32 vCPUs (Intel Xeon), summing to 5.0 min."]}}